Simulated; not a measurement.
{"material": "amorphous Co₆₅B₃₀Fe₅", "nominal_atomic_percent": {"B": 30.0, "Co": 65.0, "Fe": 5.0}, "how_its_cells_were_made": "The learned potential PET-OMat-S 1.0 cooled 4 melts of about 100 atoms (starting temperature 2400 to 2600 K) at 66 to 71 K/ps, with its pressure corrected to DFT's, to 45% of their starting temperature, and then to 300 K in a few ps. VASP, in r²SCAN at one k-point, with collinear spin from a ferromagnetic start, then relaxed each glass's atoms and volume at 0 K. So fast a quench leaves more disorder than a real glass has, and the composition may really crystallise or unmix.", "cell": "Number 2 of 4. One cell's values scatter about the glass's.", "atoms_in_the_cell": {"B": 30, "Co": 66, "Fe": 5}, "structure": {"method": "A learned potential's quench, relaxed in r²SCAN by VASP.", "cubic_cell_side_angstrom": 9.761, "positions_angstrom": {"B": [[3.53, 5.99, 1.56], [8.06, 9.28, 0.28], [4.39, 9.5, 0.61], [4.31, 8.55, 3.56], [0.45, 1.78, 6.21], [7.19, 8.53, 3.18], [0.43, 8.56, 4.29], [8.78, 9.51, 3.78], [0.95, 5.43, 6.6], [3.83, 5.26, 7.47], [7.14, 4.14, 5.42], [7.69, 6.84, 2.82], [1.4, 7.68, 3.01], [8.94, 6.38, 1.17], [7.56, 8.6, 6.28], [3.12, 2.56, 9.17], [6.56, 4.35, 9.72], [3.94, 1.34, 6.39], [7.42, 2.04, 3.25], [7.47, 0.85, 6.6], [2.82, 2.33, 1.12], [3.11, 7.38, 5.47], [4.84, 6.37, 4.83], [0.24, 3.86, 3.69], [4.22, 4.68, 4.24], [7.96, 1.35, 0.08], [1.34, 8.68, 1.35], [2.73, 9.43, 8.32], [5.64, 1.54, 2.89], [1.3, 8.54, 5.93]], "Co": [[8.4, 7.6, 4.65], [7.8, 0.39, 2.09], [2.94, 5.31, 5.69], [5.98, 8.11, 4.96], [5.87, 3.15, 4.11], [4.67, 1.65, 0.87], [9.05, 2.27, 1.71], [0.05, 4.42, 1.51], [7.19, 7.77, 1.09], [6.71, 5.64, 4.15], [2.16, 4.28, 7.89], [2.37, 4.33, 0.91], [6.65, 7.66, 8.38], [5.55, 7.16, 2.8], [1.84, 7.95, 9.34], [8.98, 5.13, 5.49], [5.29, 4.69, 5.99], [9.32, 7.29, 7.0], [4.61, 7.02, 6.78], [6.31, 2.34, 8.85], [8.31, 2.56, 5.87], [4.28, 0.93, 8.36], [3.24, 6.11, 9.29], [0.87, 9.4, 7.73], [0.61, 5.58, 9.09], [5.36, 6.43, 0.55], [2.11, 1.78, 7.5], [7.36, 5.22, 1.66], [4.56, 3.97, 0.22], [5.59, 5.42, 8.3], [2.1, 6.97, 7.26], [2.44, 0.5, 0.31], [7.28, 4.06, 7.45], [1.46, 2.59, 2.52], [3.35, 8.1, 1.64], [6.21, 0.04, 9.55], [0.07, 0.35, 0.35], [2.05, 4.69, 3.36], [5.01, 4.89, 2.43], [7.96, 5.82, 9.1], [3.31, 6.58, 3.52], [8.09, 3.83, 3.48], [5.89, 2.15, 6.33], [9.4, 1.79, 4.03], [9.26, 0.01, 5.77], [1.17, 3.52, 5.46], [3.26, 9.19, 6.51], [5.8, 9.48, 6.92], [4.36, 8.24, 8.78], [4.57, 0.66, 4.54], [1.41, 6.49, 1.46], [4.3, 3.23, 7.66], [2.02, 1.23, 4.97], [9.63, 3.85, 7.53], [2.49, 8.78, 4.22], [8.42, 3.46, 9.57], [8.15, 9.39, 8.05], [9.18, 1.65, 7.98], [0.99, 2.69, 9.66], [1.11, 6.74, 4.94], [7.07, 0.54, 4.57], [5.5, 9.46, 2.28], [9.32, 7.77, 9.47], [9.45, 5.87, 3.23], [3.56, 2.98, 5.27], [9.29, 8.15, 2.27]], "Fe": [[7.04, 6.36, 6.44], [0.89, 0.32, 2.78], [3.87, 2.93, 2.86], [6.6, 2.88, 1.52], [3.25, 0.64, 2.58]]}}, "density": {"method": "The volume that VASP's r²SCAN gave after the learned potential's quench.", "known_error": "Against 31 measured amorphous metals it was 3% high on average, and its root-mean-square error in a change was 9%.", "g_per_cm3": 8.02}}